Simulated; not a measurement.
{"formula": "Sr3GdRhO6", "space_group": "R-3c", "property": "refractive index and optical absorption", "method": {"name": "r²SCAN by independent particles, moved to HSE06's gap, without excitons, local fields, phonons or spin–orbit coupling", "program": "dft", "known_error": "We have no test on magnets, and in our tests on 54 other crystals with direct gaps over 1.2 eV, it missed the refractive index measured below the gap by 3% on average."}, "notes": ["In a magnet one shift for all transitions is crude, and those within an ion's own shell, which colour many such crystals, are missing. r²SCAN misplaces the f levels of Gd, so the transitions from or to them are unreliable.", "The onsets share the error of HSE06's gap. In our tests on 13 compounds of Ru, Rh or Os without moments, to which it gave under 2.3 eV, HSE06's gap was always wider than the measured one, by 0.35 eV on average.", "The remaining notes are on the crystal's structure and ground state.", "The gap in r²SCAN is typically 20 to 30% too narrow, by our tests.", "r²SCAN can choose the wrong magnetic order, or give one to a crystal that really has none."], "caution": "The crystal's structure or ground state is in some doubt; see the notes after the results.", "structure": {"cell": {"a": 9.793, "c": 11.413}, "sites": [["Sr", "18e", 0.3697, 0, 0.25], ["Gd", "6a", 0, 0, 0.25], ["Rh", "6b", 0, 0, 0], ["O", "36f", 0.0231, 0.1805, 0.3896]], "relaxed_in": "r²SCAN", "starting_structure": "a calculated one from the Materials Project"}, "values": {"refractive_index_at_long_wavelengths": 2.05, "electronic_permittivity": 4.22, "refractive_index_at_589_nm": 2.1, "refractive_index_at_589_nm_by_polarisation": {"across c": 2.06, "along c": 2.19}, "birefringence_at_long_wavelengths": 0.118, "birefringence_at_589_nm": 0.132, "abbe_number": 29, "onset_of_direct_absorption_at_1_per_μm_eV": 4.07, "onset_above_band_gap_eV": 0.17, "onset_of_direct_absorption_at_10_per_μm_eV": 4.35, "direct_absorption_at_589_nm_per_μm": 0, "efficiency_of_an_ideal_solar_cell_0.5_μm_thick_by_direct_absorption_percent": 0.0}, "ground_state": {"method": "r²SCAN", "program": "dft", "energy_above_hull_meV_per_atom": 0, "magnetic_order": "ferromagnetic", "kind_of_order_is_decided_in_this_method": false}, "notes_on_the_results": {"notes": ["Every transition is moved up by 1.47 eV, which makes the least direct gap 4.02 eV, as in HSE06. The band gap in HSE06 is 3.90 eV, and without phonons nothing is absorbed between the two.", "The transition across r²SCAN's least direct gap, at Γ, is forbidden or nearly so: its Kane energy 2|p|²/m is under 0.01 eV. The first transition at that point whose mean Kane energy is 1 eV or more lies 1.63 eV higher.", "The polarisations' onsets lie close together: their spread, from where one reaches 1 per μm to where all do, is 0.04 eV.", "Up to 11 eV, the mean ε₂, smoothed, has peaks of 1.1 at 4.4 eV, 6.1 at 6.1 eV, 5.3 at 7.0 eV and 5.9 at 7.7 eV.", "The remaining notes are on the crystal's structure and ground state.", "The magnetic order is undecided, since the lowest states are too close to rank with confidence.", "The gap depends on the order: in r²SCAN and on the same k-points, another state, with opposed spins and no net moment, has a gap that is 0.05 eV wider."]}, "run_times": {"this_property": ["HSE06 single point with band energies (22 atoms, 3×3×3 k-mesh, bands at 5 k-points, spin-polarised): 70 s on 16 vCPUs (AMD EPYC).", "r²SCAN single point with independent-particle optics, 2 runs (22 atoms, 128 k-points, spin-polarised): 50 s (1 k-point for the optics, 100 empty bands) and 12 min (132 empty bands) on 16 vCPUs (AMD EPYC).", "Together these used 3.8 vCPU-hours."]}}